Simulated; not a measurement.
{"formula": "Tb3Cu3Sb4", "space_group": "I-43d", "property": "point defect", "of": {"defect": "interstitial H"}, "method": {"name": "r²SCAN supercell at one k-point, searched from several starting structures in PBEsol, corrected for its size, and set against HSE06's band edges", "program": "VASP 6.6.1, with our DFT code for the band edges and the permittivity, and pydefect 0.10.1 for the correction", "known_error": "Hydrogen's levels were 0.07 eV from measured ones on average in eight semiconductors; formation energies were 0.5 eV off for Schottky and Frenkel pairs, nearly all in halides, and a like calculation of neutral oxygen vacancies was 0.8 eV off."}, "notes": ["Charges from +1 to −1 were calculated, in a supercell of 60 atoms whose images lie 9.6 Å apart. There, at one mean-value k-point, away from Γ, VASP relaxed eleven defect structures with PBEsol, and then, with r²SCAN, the best at each charge that the defect held. A relaxation stops, often at its first step in the second functional, once it is predicted to gain under 4 meV more in the first or 8 meV in the second, and that gain is counted. One that runs out of steps may have up to 50 meV left. The size correction (after Kumagai and Oba) uses a static permittivity of 27, from our DFT code's perturbation theory with r²SCAN. That functional gives this crystal a direct gap of only 0.46 eV, so the permittivity is a rough one, from a coarse k-mesh that avoids the points of high symmetry.", "H₂ is taken as no richer than at 1000 K and 1 bar, and all else is at 0 K.", "Only its likeliest places were calculated, so a lower one may have been missed. Only the nearest neighbours are listed, so longer bonds may be left out.", "The remaining notes are on the crystal's structure and ground state.", "Tb is calculated as trivalent, with its 4f electrons held in the core, so their moment and levels are left out. Its PAW file is pslibrary's, regenerated with an added f projector that was set by agreement with VASP.", "With spin–orbit coupling a gap in r²SCAN is usually too narrow, so it needn't be nearer the real one than the gap without.", "The ground state's values with spin–orbit coupling are our DFT code's without it, plus the changes that VASP finds in r²SCAN, since our DFT code can't add it with our PAW files that hold 4f electrons in the core."], "caution": "The crystal's structure or ground state is in some doubt; see the notes after the results.", "structure": {"cell": {"a": 9.564}, "sites": [["Tb", "12a", 0.375, 0, 0.25], ["Cu", "12b", 0.875, 0, 0.25], ["Sb", "16c", 0.0787, 0.0787, 0.0787]], "relaxed_in": "r²SCAN", "starting_structure": "a calculated one from the Materials Project"}, "values": {"host_band_gap_eV": 0.58, "stable_charges": [1, 0], "transition_levels": [{"charges": "+1/0", "above_valence_band_eV": 0.57, "below_conduction_band_eV": 0.01, "kind": "shallow donor"}], "formation_energy_with_fermi_level_at_valence_band_top_eV": {"+1": 1.15, "0": 1.72, "-1": 2.46}, "formation_energy_with_fermi_level_in_mid_gap_eV": 1.43, "growth_for_these_energies": {"favours_the_defect": "most", "chemical_potentials_from_elements_at_0_K_eV": {"H": -0.71}, "in_equilibrium_with": ["H₂ gas at 1000 K and 1 bar"]}}, "ground_state": {"method": "r²SCAN", "program": "our DFT code", "energy_above_hull_meV_per_atom": 0, "magnetic_order_without_4f_moments": "none"}, "notes_on_the_results": {"notes": ["Aligned by the mean electrostatic potential, HSE06's valence-band top lies 0.16 eV below r²SCAN's, and its conduction-band bottom 0.01 eV above r²SCAN's, whose gap is 0.41 eV with the supercell's settings. These values leave out spin–orbit coupling, which narrows the ground state's gap by 0.10 eV. The 4f electrons of Tb are held in the core, so any band edge, level or trapping that they would bring is left out. Unless it is said below, a deep level stays put while those edges move, so its depth changes by that edge's shift.", "The level (+1/0) is shallow: no deeper state of its electron was found by a search that began in PBEsol, and a hydrogen-like model with a calculated band mass of 0.27 free-electron masses binds it by under 0.01 eV. No negative state was found to be stable in the gap (though the crossing (+1/−1) lies only 0.08 eV inside the conduction band).", "At a charge of +1, it has 1 Sb at 1.84 Å.", "At a charge of −1 it or the atoms near it can rearrange, but the best such structure that was found misses being stable by 0.17 eV where it comes nearest: it has 1 Cu at 1.64 Å and 2 Tb at 2.13 to 2.16 Å.", "The remaining notes are on the crystal's structure and ground state.", "The ground state's band edges weren't searched for again with spin–orbit coupling, so its gap with that may be too wide.", "Without spin–orbit coupling, a narrow gap in r²SCAN of a compound of Sb, Te, Hg or Tl can be too wide as well as too narrow."]}, "run_times": {"this_property": ["Our DFT code, r²SCAN single point (20 atoms, 3×3×3 k-mesh): 27 s on 4 vCPUs (Intel Xeon).", "Our DFT code, HSE06 single point with band energies (20 atoms, 32 k-points, bands at 1 k-point): 5.8 min on 16 vCPUs (Intel Xeon).", "Our DFT code, r²SCAN single point with band energies (20 atoms, 4×4×4 k-mesh, bands at 4 k-points): 62 s on 4 vCPUs (Intel Xeon).", "Our DFT code, r²SCAN DFPT permittivity and Born charges with their ground state (20 atoms, 3×3×3 k-mesh): 4.4 min on 16 vCPUs (AMD EPYC).", "Our DFT code, r²SCAN DFPT Γ-point phonons with their ground state (20 atoms, 3×3×3 k-mesh): 13 min on 16 vCPUs (AMD EPYC).", "pydefect, finite-size charge corrections, 11 runs: 2 s each on 4 vCPUs (AMD EPYC), summing to 22 s.", "Its runs, timed or not, include those on the perfect crystal, and any on an element, but not those behind its hull of competing phases."]}}